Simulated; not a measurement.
{"fragment": "SiH3Cl", "formula": "SiH3Cl", "face": "tetragonal MoSi₂(110)", "about": "Part of a network of reactions for the thermal atomic layer deposition of MoSi2 on itself. The slab was cut from the crystal at rev-vdW-DF2's lattice (a = 3.215, c = 7.867 Å), and is 6.8 Å thick, with its lowest 50% of atoms held and Mo and Si outermost. In rev-vdW-DF2 its surface energy is 8% above that of the lowest face that was tried, (112), at chemical potentials midway between those of the film's equilibria with its two neighbouring solids. In rev-vdW-DF2's tests of this slab with Cl, CO and an adatom, a finer k-mesh than the energies' moved an energy of adsorption by up to 0.005 eV (0.2%), a wider cell (where the site was the same) by 0.007 eV (0.3%), and more held layers by 0.04 eV (2.1%), where the percentages are of those energies' mean size. The film is taken to be this form of the crystal, though it may grow in another, or be amorphous.", "method": "Plane-wave PAW DFT. rev-vdW-DF2 made the structures and vibrations, from starts that learned potentials proposed, and r²SCAN+rVV10, optB88-vdW and RPBE are single points on those structures. optB88-vdW is close kin to rev-vdW-DF2, so their agreement shows little, and RPBE has no dispersion, so it binds large fragments too weakly. A star marks what is adsorbed. Each fragment is alone in its cell on a clean face, where a film that grows is crowded and rough. Energies are electronic, with no zero-point energy unless they say so. The slab is Mo28Si56, with its lowest 42 atoms held, in a cell of 1.25 nm² by 22.5 Å, with a dipole correction. Its k-mesh is 2×2 shifted for structures and 3×3 for energies, which are extrapolated from a Gaussian smearing of 0.2 eV. Each energy had a search for lower electronic states. rev-vdW-DF2's also tested for a magnet, and the other methods have spin only where it found one. Free molecules and solids were relaxed in rev-vdW-DF2 too, in cells and meshes of their own, and each method has one cutoff for them and the slab. Atoms count as bonded within 1.22 times the sum of their covalent radii plus 0.1 Å, and hollows of different stacking aren't told apart. Wavenumbers are with the slab held still, so by the reduced mass the stretch of a bond to one of its atoms is too low, by up to about half where that atom is much the lighter.", "search": "The learned potential PET-MAD relaxed 40 starts, which were made by bringing the free molecule down onto the face, and as that could put its centre on the slab, 24 more that were docked. It then tried 16 changes to the lowest. Another learned potential relaxed 96 more starts. DFT relaxed 4 of the proposed structures.", "known_errors": ["Against 9 binding energies of H, O and small molecules on Ru, Rh and Ir, derived from measurements, the mean absolute error was 0.33 eV (29% of the mean size) in rev-vdW-DF2, 0.49 (43%) in r²SCAN+rVV10, 0.33 (29%) in optB88-vdW and 0.29 (25%) in RPBE. In rev-vdW-DF2, all of them were too strong. RPBE's error is mostly that of NH₃ and two alkanes, which it binds too weakly or not at all. In rev-vdW-DF2, 7 differences between them of over 0.2 eV (0.61 on average) were 25% off, and 100% had the right sign. So rev-vdW-DF2 missed our pass mark (0.2 eV and 25%, with differences under 50% off and 85% right in sign). Trends between faces are barely tested. No measured case had a halogen, a precursor or a large ligand, or was on Mo or a compound.", "A random 75 early fragments were searched again, about three times as hard and from another seed. In rev-vdW-DF2 that found a state over 0.1 eV lower (3% of a mean formation energy) in 6 of them, by at most 0.8 eV. The larger ones among them had had about 50 to 65 starts on PET-MAD, where later ones have 112."], "first_starts_that_became_something_else_on_PET-MAD": {"SiH2Cl* + H*": 11, "SiH3* + Cl*": 5}, "adsorption_energy_eV": {"reaction": "SiH3Cl(g) → SiH3Cl*", "rev-vdW-DF2": -1.61, "r²SCAN+rVV10": -1.63, "optB88-vdW": -1.52, "RPBE": -0.71, "range": "0.92 eV, 67% of their mean size (0.11 eV without RPBE)", "signs": "agree"}, "formation_energy_eV": {"reaction": "SiH4(g) + HCl(g) → SiH3Cl* + H2(g)", "rev-vdW-DF2": -2.37, "r²SCAN+rVV10": -2.42, "optB88-vdW": -2.31, "RPBE": -1.39, "range": "1.03 eV, 49% of their mean size (0.11 eV without RPBE)", "signs": "agree"}, "desorption": {"about": "Whole, by detailed balance with an ideal gas, assuming that every collision sticks with no barrier, on 15 sites a nm². It may react sooner. The adsorbate's atoms vibrate harmonically on a rigid slab, with imaginary modes and those under 50 cm⁻¹ raised to that, which understates the entropy of what is loosely bound.", "°C": [200, 300, 400], "rev-vdW-DF2_zero_point_change_on_adsorbing_eV": -0.01, "free_energy_of_adsorption_at_10_Pa_eV": {"rev-vdW-DF2": [-0.4, -0.16, 0.08], "r²SCAN+rVV10": [-0.43, -0.18, 0.06], "optB88-vdW": [-0.32, -0.07, 0.17], "RPBE": [0.5, 0.74, 0.99]}, "log10_rate_constant_per_s": {"rev-vdW-DF2": [-0.3, 2.6, 4.6], "r²SCAN+rVV10": [-0.6, 2.4, 4.4], "optB88-vdW": [0.6, 3.3, 5.2], "RPBE": [9.3, 10.5, 11.3], "range": [9.9, 8.1, 6.9], "range_without_RPBE": [1.2, 0.9, 0.8]}}, "in_rev-vdW-DF2": {"bonded": "Si to 1 Mo; H to 1 Mo; Cl to 1 Mo", "bonds_to_the_slab_Å": {"Si1–Mo(s)": [2.52], "H4–Mo(s)": [1.81], "Cl5–Mo(s)": [2.58]}, "own_bonds_Å": {"Si1–H2": 1.5, "Si1–H3": 1.5, "Si1–H4": 1.76, "Si1–Cl5": 2.42}, "bader_charge_e": -0.56, "bader_charges_e": {"Si1": 1.83, "H2": -0.64, "H3": -0.64, "H4": -0.46, "Cl5": -0.64}, "work_function_eV": {"clean": 4.45, "with_it": 4.69}, "d_band_centre_of_the_bonded_atoms_when_clean_eV": -0.11, "largest_move_of_a_slab_atom_Å": 0.17, "wavenumbers_cm-1": "64 104 105 191 218 289 430 446 730 737 898 975 1558 2115 2125", "poses_and_their_eV_above_it_on_the_structures_mesh": [["Si to 1 Mo; H to 1 Mo; Cl to 1 Mo", 0.0], ["Si to 1 Mo; H to 1 Mo; Cl to 1 Mo", 0.07], ["Si to 2 Mo and 2 Si; H to 1 Mo (×2)", 0.17]], "structure_Å": "Si1 0.00 0.00 2.24; H2 -1.18 0.31 3.11; H3 1.21 -0.13 3.12; H4 0.31 1.65 1.71; Cl5 -0.45 -2.38 2.37; Mo(s) 0.22 1.11 -0.01; Mo(s) -0.62 -3.21 -0.06"}, "run_times": ["a search for a fragment's poses with the learned potential PET-MAD (89 atoms): 419 s on 16 vCPUs (Intel Xeon).", "relaxations with a learned potential, and not DFT (89 atoms): 12 s on one shared H100.", "rev-vdW-DF2 relaxation of a slab, 5 runs (84 to 89 atoms): 23 to 175 s each on 16 vCPUs (AMD EPYC, Intel Xeon).", "rev-vdW-DF2 single point on a slab, with a search for lower electronic states, 3 runs (84 to 89 atoms): 35 to 324 s each on 16 vCPUs (AMD EPYC, Intel Xeon).", "r²SCAN+rVV10 single point on a slab, with a search for lower electronic states, 2 runs (84 to 89 atoms): 182 to 251 s each on 16 vCPUs (Intel Xeon).", "optB88-vdW single point on a slab, with a search for lower electronic states, 2 runs (84 to 89 atoms): 63 to 91 s each on 16 vCPUs (Intel Xeon).", "RPBE single point on a slab, with a search for lower electronic states, 2 runs (84 to 89 atoms): 62 to 101 s each on 16 vCPUs (Intel Xeon).", "rev-vdW-DF2 force constants of an adsorbate by finite differences in the DFT code (89 atoms): 532 s on 16 vCPUs (Intel Xeon)."]}